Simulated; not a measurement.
{"material": "amorphous Si₅₄N₄₆ at 2.385 g/cm³", "family": "covalent amorphous films", "design": {"base": "Si", "second": "N", "second_percent": 46, "third": null, "third_percent": 0, "fourth": null, "fourth_percent": 0, "packing": 84}, "nominal_atomic_percent": {"N": 46.0, "Si": 54.0}, "method": "One cell of this glass, which learned potentials quenched from the melt and DFT then relaxed. One cell's values scatter about the glass's. Springs hindered gas molecules from forming while it was hot, and where there is Si they also hinder any O from bonding to C or H. The density is an input. So fast a quench leaves far more dangling bonds than a real film has, and the composition may really crystallise or unmix. VASP then calculated the cells in r²SCAN+rVV10 at one k-point, without spin. A cell counts as relaxed if no force is over 0.15 eV/Å. A learned potential proposes how the ions follow a strain or a field, and directions in which it slides are pinned. That can leave one cell's modulus a fifth too high. The moduli are Voigt's averages, an upper bound. Neighbours are counted within 0.4 Å of the sum of their covalent radii but not across four-membered rings, and their means are over the atoms other than hydrogen. The mean bond length averages each kind of bond's median, and leaves out bonds to hydrogen. The formation energy is from the elements' crystals and molecules, whose runs had their own cutoff and k-meshes, with no correction. The electrons' responses are plain r²SCAN's. The spectrum is of independent electrons on a finer mesh, with the empty bands raised by HSE06's shift. The index is at 633 nm, from ε∞ in a finite field, with that spectrum's dispersion. A defect's absorption can pull a cell's index below √ε∞.", "check_against_measurements": {"summary": "Against measurements on deposited films, at their measured densities, this method's mean error, and its root-mean-square error in a change, were: Young's modulus 15% high and 31% (9 cases, and 4 with no value); index 31% high and 76% (10 cases, and 7 with no value); dielectric constant κ 4% low and 23% (13 cases, and 1 with no value). Over amorphous materials of all sorts, they were 1% high and 2% for 50 bond lengths, and 1% high and 13% for 53 coordination numbers. The index did no better than predicting no change. No formation energy or thermal conductivity was compared.", "properties": {"Young's modulus": {"bar": "missed, with an error in a change of 31%, against a bar of 22% and 143% for predicting no change", "least_change_taken_as_resolved": "37%"}, "dielectric constant κ": {"bar": "missed, with an error in a change of 23%, against a bar of 15% and 40% for predicting no change", "least_change_taken_as_resolved": "27%"}, "mean bond length": {"bar": "missed, with an error in a change of 2.7% among films, against a bar of 2% and 22% for predicting no change", "least_change_taken_as_resolved": "4%"}, "mean coordination number": {"bar": "missed, with an error in a change of 13% (15% among films), against a bar of 10% and 69% for predicting no change", "least_change_taken_as_resolved": "17%"}}, "failed": {"refractive index": "an error in a change of 76%, against a bar of 3.5% and 18% for predicting no change"}}, "atoms_in_the_cell": {"N": 46, "Si": 54}, "density_g_per_cm3": 2.385, "youngs_modulus_gpa": 143.925, "mean_coordination": 3.38, "mean_bond_length_angstrom": 1.883, "formation_energy_ev_per_atom": -0.698, "pressure_gpa": -6.092, "bulk_modulus_gpa": 82.291, "shear_modulus_gpa": 59.547, "failures": [], "structure_from_the_learned_potential": {"cubic_cell_side_angstrom": 11.459, "positions_angstrom": {"N": [[9.088, 5.088, 3.233], [9.72, 8.538, 10.422], [10.544, 5.847, 10.162], [11.453, 1.232, 3.852], [0.949, 8.004, 10.654], [8.476, 7.921, 3.627], [9.605, 3.993, 0.704], [4.741, 4.336, 0.345], [7.176, 10.408, 4.414], [2.608, 10.262, 11.287], [4.575, 10.64, 5.136], [2.727, 1.319, 4.519], [6.805, 0.861, 9.24], [11.348, 8.866, 4.21], [7.107, 4.501, 11.214], [5.62, 8.209, 3.865], [11.15, 7.544, 8.115], [1.34, 10.607, 2.544], [8.356, 10.904, 11.196], [5.952, 1.786, 5.05], [6.923, 9.866, 1.89], [10.242, 6.508, 5.505], [9.788, 10.769, 2.537], [0.41, 5.85, 1.069], [11.285, 10.827, 10.412], [5.976, 0.989, 2.507], [4.132, 10.136, 2.377], [2.544, 4.171, 2.158], [9.422, 9.493, 5.987], [9.089, 10.589, 8.554], [11.343, 3.734, 2.842], [1.327, 6.085, 3.678], [5.361, 11.378, 11.449], [9.147, 6.7, 1.025], [7.154, 11.298, 6.649], [9.118, 0.756, 5.015], [11.147, 8.57, 1.454], [7.504, 1.921, 0.285], [2.868, 8.414, 4.408], [6.541, 3.432, 2.486], [4.055, 5.922, 3.548], [10.061, 3.46, 5.23], [6.619, 6.13, 2.25], [2.375, 7.958, 1.751], [8.971, 2.092, 2.63], [1.715, 10.694, 5.34]], "Si": [[0.163, 1.091, 10.128], [5.706, 2.194, 8.518], [9.614, 10.242, 10.173], [3.728, 0.075, 10.62], [9.214, 4.999, 4.949], [10.949, 7.481, 9.807], [7.673, 11.398, 8.186], [0.082, 2.923, 4.351], [2.259, 2.926, 5.19], [8.392, 10.754, 5.504], [9.601, 8.315, 0.695], [5.68, 6.462, 3.716], [1.898, 2.45, 7.522], [11.039, 1.35, 7.588], [0.719, 8.946, 7.683], [2.708, 7.088, 3.298], [7.883, 5.54, 7.849], [3.636, 0.88, 8.036], [2.323, 2.11, 10.634], [10.22, 6.217, 7.384], [0.844, 6.229, 5.373], [2.163, 4.084, 9.17], [6.975, 0.516, 10.917], [0.988, 4.934, 2.402], [11.224, 4.644, 9.011], [7.333, 1.996, 1.979], [1.249, 9.676, 10.22], [3.201, 0.079, 5.733], [1.37, 8.995, 5.229], [6.242, 4.661, 1.29], [8.533, 10.154, 1.329], [10.27, 5.543, 0.36], [0.938, 7.521, 0.885], [6.781, 2.816, 6.302], [9.824, 0.805, 3.432], [8.369, 3.318, 11.094], [8.334, 6.454, 2.515], [7.076, 9.043, 3.436], [10.396, 10.378, 7.294], [3.195, 3.7, 0.662], [3.587, 4.178, 3.615], [11.262, 9.74, 2.668], [10.012, 2.67, 9.46], [4.289, 9.338, 4.006], [5.662, 4.319, 10.176], [1.422, 0.274, 3.935], [6.959, 5.178, 5.713], [9.215, 2.16, 6.072], [6.067, 0.027, 5.231], [9.693, 3.67, 2.383], [5.417, 2.457, 3.459], [9.839, 8.2, 4.822], [2.621, 9.767, 1.593], [5.529, 10.947, 1.71]]}}, "structure_relaxed_by_dft": {"cubic_cell_side_angstrom": 11.459, "positions_angstrom": {"N": [[9.124, 5.12, 3.194], [9.747, 8.57, 10.405], [10.534, 5.861, 10.146], [11.445, 1.213, 3.863], [0.95, 8.002, 10.65], [8.482, 7.933, 3.602], [9.644, 3.99, 0.692], [4.776, 4.452, 0.281], [7.152, 10.372, 4.426], [2.62, 10.256, 11.283], [4.57, 10.615, 5.144], [2.703, 1.279, 4.564], [6.809, 0.899, 9.219], [11.317, 8.887, 4.185], [7.171, 4.489, 11.21], [5.625, 8.191, 3.834], [11.149, 7.571, 8.097], [1.337, 10.596, 2.532], [8.353, 10.906, 11.176], [5.949, 1.768, 5.028], [6.933, 9.868, 1.879], [10.227, 6.522, 5.524], [9.783, 10.783, 2.489], [0.412, 5.848, 1.059], [11.306, 10.88, 10.499], [5.988, 0.98, 2.493], [4.144, 10.136, 2.371], [2.56, 4.187, 2.118], [9.43, 9.523, 5.989], [9.094, 10.601, 8.549], [11.368, 3.724, 2.854], [1.35, 6.086, 3.664], [5.366, 11.38, 11.433], [9.151, 6.721, 0.993], [7.162, 11.305, 6.642], [9.072, 0.759, 4.958], [11.15, 8.566, 1.436], [7.523, 1.918, 0.273], [2.892, 8.391, 4.358], [6.503, 3.428, 2.453], [4.073, 5.885, 3.531], [10.035, 3.471, 5.186], [6.638, 6.134, 2.239], [2.388, 7.959, 1.723], [8.974, 2.118, 2.614], [1.724, 10.597, 5.307]], "Si": [[0.062, 1.132, 10.945], [5.734, 2.265, 8.51], [9.634, 10.275, 10.163], [3.736, 0.067, 10.611], [9.214, 5.012, 4.908], [10.963, 7.493, 9.79], [7.678, 11.413, 8.18], [0.085, 2.916, 4.368], [2.249, 2.89, 5.222], [8.383, 10.76, 5.481], [9.613, 8.33, 0.668], [5.698, 6.441, 3.72], [1.818, 2.387, 7.572], [10.868, 1.395, 7.523], [0.75, 8.984, 7.714], [2.728, 7.071, 3.262], [7.827, 5.356, 7.95], [3.638, 0.863, 8.052], [2.299, 2.079, 10.805], [10.136, 6.3, 7.393], [0.853, 6.266, 5.385], [2.042, 4.035, 9.224], [6.974, 0.533, 10.891], [0.999, 4.94, 2.403], [11.152, 4.625, 8.993], [7.334, 2.01, 1.957], [1.241, 9.692, 10.235], [3.17, 0.014, 5.758], [1.363, 8.852, 5.232], [6.26, 4.677, 1.259], [8.535, 10.179, 1.313], [10.274, 5.549, 0.347], [0.95, 7.516, 0.872], [6.757, 2.8, 6.282], [9.818, 0.813, 3.402], [8.423, 3.293, 11.074], [8.345, 6.475, 2.488], [7.078, 9.03, 3.421], [10.408, 10.402, 7.299], [3.265, 3.766, 0.62], [3.559, 4.167, 3.595], [11.256, 9.732, 2.655], [10.13, 2.551, 9.523], [4.294, 9.324, 3.998], [5.79, 4.491, 10.073], [1.412, 0.228, 3.952], [6.975, 5.16, 5.708], [9.177, 2.17, 6.024], [6.056, 0.008, 5.236], [9.721, 3.685, 2.372], [5.406, 2.428, 3.449], [9.837, 8.221, 4.821], [2.628, 9.763, 1.598], [5.534, 10.944, 1.697]]}}, "run_times": ["melt and quenches on learned NEPs in LAMMPS, and an anneal on PET-MAD-S 1.6, 6 runs (100 atoms): 4,054 to 4,363 s each on 4 vCPUs (AMD EPYC).", "r²SCAN+rVV10 relaxation in VASP, 6 runs (100 atoms): 548 to 726 s each on 16 vCPUs (AMD EPYC).", "r²SCAN response to a field in VASP, 4 runs (100 atoms): 944 to 2,014 s each on 16 vCPUs (AMD EPYC, Intel Xeon).", "r²SCAN response to a field in VASP (again, by damped steps, as the Born charges had missed their sum rule), 4 runs (100 atoms): 3,948 to 5,540 s each on 16 vCPUs (AMD EPYC).", "r²SCAN+rVV10 force constants in VASP, 4 runs (100 atoms): 795 to 1,900 s each on 16 vCPUs (AMD EPYC).", "r²SCAN+rVV10 elastic constants in VASP, 6 runs (100 atoms): 796 to 1,390 s each on 16 vCPUs (AMD EPYC).", "HSE06 levels in VASP, 4 runs (100 atoms): 101 to 151 s each on 16 vCPUs (AMD EPYC).", "r²SCAN optical spectrum in VASP, 4 runs (100 atoms): 375 to 786 s each on 16 vCPUs (AMD EPYC)."]}